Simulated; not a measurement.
{"formula": "KCN", "space_group": "Pmmn", "property": "relaxed structure and ground state", "method": {"name": "revPBE", "program": "dft", "in_general": "The crystal is relaxed with density functional theory in a plane-wave PAW code, using revPBE, a GGA functional, with spin. DFT starts from a learned potential's guess (PET-MAD or PET-OMat) where that lies near the starting structure, and from the starting structure too where the guess goes far. A few collinear magnetic orders are tried wherever a moment survives, and the relaxation keeps the starting symmetry unless such an order lowers it. All this is at 0 K, for perfectly ordered crystals, without zero-point energy, spin–orbit coupling, a Hubbard U or long-range dispersion forces.", "caveats": ["At room temperature it is cubic, with its CN ions oriented at random. This is the ordered orthorhombic form that it takes when cold."]}, "values": {"volume_Å3_per_atom": 25.65, "density_g_per_cm3": 1.41, "formation_energy_eV_per_atom": -0.273, "band_gap_eV": 5.5, "least_direct_gap_eV": 5.65, "magnetic_order": "none"}, "structure": {"origin_choice": 2, "cell": {"a": 4.383, "b": 6.464, "c": 5.433}, "sites": [["K", "2a", 0.25, 0.25, 0.2325], ["C", "2b", 0.25, 0.75, 0.3505], ["N", "2b", 0.25, 0.75, 0.1331]], "relaxed_in": "revPBE", "starting_structure": "a calculated one from the Materials Cloud three-dimensional crystals database, as copied in the data set Massive Atomic Diversity", "before_relaxation": {"space_group": "Pmmn", "origin_choice": 2, "cell": {"a": 4.145, "b": 6.061, "c": 5.267}, "sites": [["K", "2a", 0.25, 0.25, 0.2275], ["C", "2b", 0.25, 0.75, 0.3602], ["N", "2b", 0.25, 0.75, 0.1366]]}}, "notes_on_the_results": {"notes": ["Relaxed KCN: space group Pmmn, 6 atoms in the primitive cell, 25.65 Å³ per atom, 1.41 g/cm³", "Neighbours: K has 4 N (2 at 2.96 and 2 at 3.28 Å) and 4 C (2 at 3.15 and 2 at 3.29 Å) [2 more C at 3.85 Å]. C has 1 N at 1.18 Å and 4 K (2 at 3.15 and 2 at 3.29 Å). N has 1 C at 1.18 Å and 4 K (2 at 2.96 and 2 at 3.28 Å).", "Formation energy: −0.273 eV per atom, from bcc K (space group Im-3m), graphite (space group P6_3/mmc) and N₂ molecules.", "Magnetism: no moments survive from a start with parallel spins.", "Band gap (revPBE): 5.50 eV, indirect, from the zone-boundary point k = (0, 0, 0.5) to Γ. The least direct gap is 5.65 eV, at a point near k = (0, 0, 0.33). Here k is in the reciprocal axes of the conventional cell."]}, "run_times": {"this_calculation": ["revPBE single point (6 atoms, 72 k-points, spin-polarised): 5 s on 4 vCPUs (Intel Xeon).", "revPBE relaxation, 3 runs (6 atoms): from 5 s (240 k-points, 2 steps) to 9 s (72 k-points, 6 steps) on 4 vCPUs, summing to 21 s.", "revPBE single point with band energies, 2 runs (6 atoms, 72 k-points): 2 s (bands at 25 k-points) and 5 s (bands at 91 k-points) on 4 vCPUs.", "Together these used 2.2 vCPU-minutes."]}}